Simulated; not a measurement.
{"formula": "Y2Ni3Al", "space_group": "P6_3/mmc", "property": "relaxed structure and formation energy", "method": {"name": "r²SCAN", "program": "dft", "known_error": "On alloys and other crystals with few anions or none in our tests, it missed measured formation enthalpies by 0.05 eV per atom and volumes by 1.5% on average. Its competing phases and elements may have used any of our builds. Put on one zero, their energies agreed within 0.13 meV per atom in nine of ten, but about one magnetic run in fifty ended in another state."}, "notes": ["A learned potential took the relaxation's first steps, and DFT finished it. No distortion of lower symmetry was looked for, except any that an order of spins or orbitals brings, so the crystal may be unstable against one.", "The hull is built from a list of measured and predicted phases of these elements, in the same method. Most of those were relaxed by a learned potential and then loosely by DFT, which in a few left the potential's cell as it was.", "In our tests the cohesive energies of 22 transition metals missed by 0.4 eV per atom on average, and a compound carries its elements' errors in proportion.", "The states at the Fermi level are averaged over about 0.1 eV.", "The formation energy is relative to hcp Y (ferromagnetic in r²SCAN, unlike the real metal; the moments lower that metal by about 40 meV per Y atom), ferromagnetic fcc Ni and fcc Al.", "Our list of phases has no other structure of this formula, so none was compared."], "values": {"formation_energy_eV_per_atom": -0.466, "energy_above_hull_meV_per_atom": 42, "cohesive_energy_eV_per_atom": 4.76, "band_gap_eV": 0.0, "states_at_fermi_level_per_eV_per_atom": 0.72, "unenhanced_sommerfeld_coefficient_mJ_per_K2_per_mol_of_atoms": 1.69, "density_g_per_cm3": 6.52, "volume_Å3_per_atom": 16.18, "magnetic_order": "none", "dimensions_of_bonding": 3, "is_polar": false, "nearest_neighbours_Å": {"Ni–Al": 2.53, "Y–Ni": 2.92}, "neighbours": {"Y": "9 Ni (3 at 2.92 and 6 at 3.05 Å), 4 Y (1 at 3.06 and 3 at 3.20 Å) and 3 Al at 3.09 Å", "Ni": "2 Al at 2.53 Å, 4 Ni (2 at 2.62 and 2 at 2.65 Å) and 6 Y (2 at 2.92 and 4 at 3.05 Å) [icosahedron]", "Al": "6 Ni at 2.53 Å and 6 Y at 3.09 Å [icosahedron]"}, "lowest_mixture_of_other_formulas": [{"formula": "Y3Ni6Al2", "space_group": "Im-3m", "share_of_atoms": 0.611, "formation_energy_eV_per_atom": -0.528, "structure_is_from": "the Materials Project"}, {"formula": "Y2Ni2Al", "space_group": "Immm", "share_of_atoms": 0.278, "formation_energy_eV_per_atom": -0.519, "structure_is_from": "the Materials Project"}, {"formula": "YNi", "space_group": "Pnma", "share_of_atoms": 0.111, "formation_energy_eV_per_atom": -0.374, "structure_is_from": "the Materials Project"}], "energy_above_that_mixture_meV_per_atom": 42}, "structure": {"cell": {"a": 5.278, "c": 8.047}, "sites": [["Y", "4f", "1/3", "2/3", 0.0598], ["Ni", "6h", 0.8324, 0.6648, 0.25], ["Al", "2a", 0, 0, 0]], "relaxed_in": "r²SCAN", "before_relaxation": {"source": "a calculated one from the Alexandria database", "space_group": "P6_3/mmc", "cell": {"a": 5.306, "c": 8.147}, "sites": [["Y", "4f", "1/3", "2/3", 0.0577], ["Ni", "6h", 0.8326, 0.6652, 0.25], ["Al", "2a", 0, 0, 0]]}}, "notes_on_the_results": {"notes": ["The relaxed crystal is itself among the listed phases, one from Alexandria.", "No lower state came from starting with parallel or opposed spins."]}, "run_times": {"relaxation_and_ground_state": ["The learned potential PET-OMat, first guess at the structure, which DFT may not use (12 atoms): 6 s on 4 vCPUs (Intel Xeon).", "r²SCAN single point, 8 runs (12 atoms): from 10 s (240 k-points, light settings) to 26 s (245 k-points, spin-polarised, light settings) on 4 vCPUs (AMD EPYC), summing to 2.3 min.", "r²SCAN single point, 4 runs (spin-polarised, light settings): from 9 s (12 atoms, 245 k-points) to 25 s (24 atoms, 120 k-points) on 16 vCPUs (AMD EPYC), summing to 66 s.", "r²SCAN relaxation (12 atoms, 245 k-points, 4 steps): 8 s on 16 vCPUs (AMD EPYC).", "r²SCAN single point with band energies (12 atoms, 320 k-points, bands at 125 k-points): 11 s on 16 vCPUs (AMD EPYC).", "Together these used 32 vCPU-minutes."]}}